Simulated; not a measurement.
{"series": "Cl₂ through sheets with a six-atom hole (one ring) whose 6 rim atoms each carry one H", "what_changes": "the sheet", "about": "These values are gathered from the members' own records, and the series may have further members that aren't given here. A pair of members is compared in the methods that have both. The methods disagree on it if two put it in opposite orders, each by more than any stated margin, and it's otherwise too close to tell if one is within that margin. Signs are counted likewise. A percentage is null where the mean size is within the margin. Agreement between methods doesn't show that they're right.", "quantities": [{"quantity": "the lowest unbonded minimum that was found at the opening before any hump of the way through, from above, over the free gas and the empty sheet (negative where it binds), in eV", "methods_and_checks": ["Plane-wave PAW DFT in VASP 6.6.1, on a neutral, free-standing sheet. r²SCAN+rVV10 (in TaS₂ and NbS₂, rev-vdW-DF2) relaxed the minima and paths, which the learned potential PET-MAD-S 1.6 proposed, and the other functionals are single points at its structures. Energies are static, with no zero-point terms. This kind missed four of its five marks against measurements, in r²SCAN+rVV10, one of them only for want of two rates. The barriers out of bilayer silica's cage for Ar, Kr and Xe are 1% under, 11% over and 22% over those that we infer from release temperatures on Ru (Zhong et al., Adv. Funct. Mater. 29, 1806583), so their rise from Ar to Xe is 57% too steep. Ten wells on graphene are 19% deeper in all than values scaled from graphite's, and neon's twice as deep. Three wells' heights are within 4%. Of twelve measured limits on rates through perfect sheets, ten are met, and for two we have no rate. We found no measured barrier for a known vacancy, boundary or hole, so those are unchecked. The search can miss a lower path or minimum. Eight random cases were searched again, harder and from another seed: seven gave the same within 2 meV, and one a top 16% higher. In cells 1.8 times as large, three cases on graphene and h-BN had tops and wells within 7%. The other functionals are at the main one's lattice constant, so part of their spread is strain. In graphene and h-BN, RPBE gains about 0.8 eV for each Å by which the sheet's bonds lengthen in all, which can be most of a low barrier, and rev-vdW-DF2 a third of that. On the chalcogenides that turns the relaxations' noise into up to 0.01 eV, or all of helium's well. "], "members": [{"member": "graphene", "r²SCAN+rVV10": -0.31, "HSE06+D3(BJ)": -0.24, "rev-vdW-DF2": -0.3, "RPBE+D3(0)": -0.31}, {"member": "monolayer h-BN", "r²SCAN+rVV10": -0.31, "HSE06+D3(BJ)": -0.22, "rev-vdW-DF2": -0.31, "RPBE+D3(0)": -0.27}], "agreement": {"margin": 0.02, "all methods": {"on_each_member's_sign": {"agree": 2, "disagree": 0}, "on_each_pair's_order": {"agree": 0, "disagree": 0, "too_close_to_tell": 1}}, "HSE06+D3(BJ) against r²SCAN+rVV10": {"on_each_member's_sign": {"agree": 2, "disagree": 0}, "on_each_pair's_order": {"agree": 0, "disagree": 0, "too_close_to_tell": 1}, "mean_difference": 0.08, "mean_absolute_difference_as_percent_of_the_mean_size": 25.8, "mean_absolute_difference_in_changes_between_members_as_percent_of_their_mean_size": null}, "rev-vdW-DF2 against r²SCAN+rVV10": {"on_each_member's_sign": {"agree": 2, "disagree": 0}, "on_each_pair's_order": {"agree": 0, "disagree": 0, "too_close_to_tell": 1}, "mean_difference": 0.005, "mean_absolute_difference_as_percent_of_the_mean_size": 1.6, "mean_absolute_difference_in_changes_between_members_as_percent_of_their_mean_size": null}, "RPBE+D3(0) against r²SCAN+rVV10": {"on_each_member's_sign": {"agree": 2, "disagree": 0}, "on_each_pair's_order": {"agree": 0, "disagree": 0, "too_close_to_tell": 1}, "mean_difference": 0.02, "mean_absolute_difference_as_percent_of_the_mean_size": 6.5, "mean_absolute_difference_in_changes_between_members_as_percent_of_their_mean_size": null}}}]}